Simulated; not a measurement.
{"material": "VNi₃ on ZnO(10-10)", "family": "contacts to zinc oxide and gallium oxide", "design": {"semiconductor": "ZnO", "face": "(10-10)", "contact": "VNi3"}, "name": "VNi₃ on ZnO(10-10)", "semiconductor": "ZnO", "semiconductor_face": "(10-10)", "contact": "VNi3", "contact_structure": "relaxed from COD 1537762", "contact_space_group": "I4/mmm", "spin": "none, so any magnetic order is left out", "terminating_element": null, "segregated_element": null, "method": "Periodic cells of alternating semiconductor and contact, each with two interfaces and its own orientation of the contact, which takes the strain. The learned potential PET-MAD chose each cell's endings and arrangement. Our DFT code then relaxed all but the semiconductor's middle in r²SCAN (PAW, 480 eV). A barrier joins r²SCAN's Fermi level to the bulk's HSE06 band edges through the electrostatic potential in that middle, with spin–orbit coupling in the valence edge. It and the interface energy are means of the cell's two interfaces. The interface energy is against the bulk semiconductor and the strained contact, whose strain energy is the learned potential's, at the chemical potentials given, which are in the middle of any range that is left free, and against the pure element for any added atoms. That with no reservoir has each cell at the potentials that favour it least, of those that the two crystals allow. A relaxation has settled once its forces are under 0.12 eV/Å and the next step promises under 0.03 eV, or once they are under 0.35 eV/Å and two steps have gained under 0.03 eV.", "check_against_measurements": {"summary": "This method failed its comparison with measurements on such contacts. Against published electron barriers of 28 contacts on ZnO and β-Ga₂O₃, it was 0.57 eV off (root mean square), and 0.28 eV too low on average. The difference between two contacts was 0.75 eV off, which is worse than the 0.25 eV of predicting none, as it makes barriers vary with the metal far more than measured ones do. Compounds and interface energies are unchecked. That comparison came before the search was made to favour stoichiometric faces, and a rerun of most of its cases was still worse than predicting none. The calculated gaps of ZnO and β-Ga₂O₃ are only 2.50 and 4.19 eV, against a measured 3.35 (as quoted in Allen's thesis, University of Canterbury, 2008) and 4.88 (as quoted by Mock et al., Physical Review B 96, 245205, 2017), so hole barriers are probably too low. So these values are this method's, and aren't known to be a real contact's.", "properties": {}}, "notes": ["every interface is clean and at 0 K; the search lets the outer 3 to 4 Å of each crystal mix, which for a reactive metal can take up most or all of the contact, as that may be only 11 Å thick", "the search is short and can miss the lowest arrangement, and the barriers have no image lowering or band bending", "the k-mesh is shifted to leave out the zone's centre, so states at a band's very edge aren't sampled; a negative barrier means that the Fermi level lies in the band, and its size is rough", "VASP supplied the band edges' small steps from the k-mesh to the true extrema, and the spin–orbit shift", "in choosing the cells, any more or less O than a stoichiometric face has was priced at whichever end of the semiconductor's range of chemical potentials favours it least"], "caution": "Some of these results are doubtful; see the notes after them.", "electron_barrier_eV": -0.05, "hole_barrier_eV": 2.55, "hse06_band_gap_eV": 2.5, "interface_energy_J_per_m2": 1.56, "interface_energy_with_no_reservoir_J_per_m2": 1.68, "values_are": "means over the cells", "cells_without_a_result": 0, "barrier_standard_error_eV": 0.14, "barrier_standard_error_is": "from the 0.27 eV by which such a contact's cells usually scatter", "chemical_potentials_against_the_elements_eV": {"Zn": -1.64, "O": -1.64, "V": -0.45, "Ni": -0.15}, "cells": [{"contact_face": "(103)", "contact_strains_percent": [2.3, -0.2], "area_angstrom2": 67.7, "formula": "Ni55O72V21Zn72", "electron_barrier_eV": 0.01, "hole_barrier_eV": 2.49, "interface_energy_J_per_m2": 1.61, "k_mesh": [4, 4, 1], "largest_force_eV_per_angstrom": 0.29, "relaxation_settled": true, "thickest_mixed_layer_angstrom": 0.5, "contact_atoms": 76, "contact_atoms_over_3.6_angstrom_from_the_semiconductors": 41, "structure_from_the_learned_potential": {"lattice_angstrom": [[6.478, 5.226, 0.0], [-6.478, 5.226, 0.0], [-4.112, 1.529, 38.148]], "species": ["Ni", "Ni", "Ni", "Ni", "Ni", "Ni", "V", "V", "V", "Ni", "Ni", "Ni", "Ni", "Ni", "Ni", "Ni", "Ni", "Ni", "V", "V", "Ni", "O", "Zn", "V", "Zn", "Zn", "O", "O", "O", "Zn", "O", "O", "Zn", "Zn", "O", "Zn", "Zn", "O", "Zn", "O", "Zn", "O", "O", "Zn", "O", "Zn", "O", "O", "O", "Zn", "Zn", "Zn", "O", "Zn", "O", "O", "O", "O", "Zn", "Zn", "Zn", "Zn", "Zn", "O", "Zn", "O", "Zn", "O", "Zn", "O", "Zn", "O", "Zn", "O", "Zn", "O", "Zn", "O", "Zn", "O", "Zn", "O", "Zn", "O", "Zn", "O", "Zn", "O", "Zn", "O", "Zn", "O", "Zn", "O", "Zn", "O", "Zn", "O", "Zn", "O", "Zn", "O", "Zn", "O", "Zn", "O", "Zn", "O", "Zn", "O", "Zn", "O", "Zn", "O", "Zn", "O", "Zn", "O", "Zn", "O", "Zn", "O", "Zn", "O", "Zn", "O", "Zn", "Zn", "Zn", "Zn", "O", "O", "O", "O", "Zn", "Zn", "O", "Zn", "Zn", "O", "O", "O", "O", "Zn", "O", "Zn", "O", "Zn", "O", "Zn", "Zn", "Zn", "Zn", "O", "O", "O", "Zn", "O", "O", "O", "Zn", "O", "Zn", "O", "Zn", "V", "V", "V", "Zn", "Ni", "Ni", "Ni", "Ni", "Ni", "Ni", "Ni", "Ni", "Ni", "V", "V", "V", "Ni", "Ni", "Ni", "Ni", "Ni", "Ni", "Ni", "Ni", "Ni", "V", "V", "V", "Ni", "Ni", "Ni", "Ni", "Ni", "Ni", "Ni", "Ni", "Ni", "V", "V", "V", "Ni", "Ni", "Ni", "Ni", "Ni", "Ni", "Ni", "Ni", "Ni", "V", "V", "V", "Ni", "Ni", "Ni"], "cartesian_positions_angstrom": [[-2.466, 2.792, -16.198], [4.112, 4.522, -16.175], [-2.377, 6.282, -16.099], [0.014, 2.78, -15.779], [0.07, 6.208, -15.63], [0.106, 9.83, -15.586], [2.537, 6.153, -15.242], [-3.934, 4.631, -15.226], [2.66, 2.79, -15.215], [5.021, 6.323, -14.737], [-1.488, 4.46, -14.66], [-1.278, 8.051, -14.657], [1.112, 4.32, -14.205], [1.08, 1.302, -14.203], [1.049, 7.927, -14.135], [-3.026, 2.698, -13.855], [3.644, 4.417, -13.792], [-2.828, 6.418, -13.686], [-0.35, 6.105, -13.184], [6.161, 5.04, -13.03], [-4.164, 4.576, -13.001], [-0.41, 4.193, -12.952], [2.3, 5.986, -12.697], [-1.258, 2.595, -12.525], [2.047, 2.847, -12.441], [-1.732, 8.248, -12.122], [-1.721, 6.238, -11.991], [5.156, 6.121, -11.852], [-5.511, 4.992, -11.788], [1.297, 7.943, -11.765], [-1.606, 3.197, -10.582], [1.65, 3.215, -10.498], [1.578, 5.268, -10.414], [-1.675, 5.167, -10.319], [-1.617, 8.513, -10.186], [4.874, 5.24, -10.084], [-4.912, 5.138, -9.921], [1.599, 8.391, -9.944], [0.035, 2.65, -9.472], [-0.044, 5.745, -9.371], [3.18, 2.612, -9.372], [3.182, 5.813, -9.335], [-3.23, 5.846, -9.33], [-3.123, 2.551, -9.363], [-0.03, 0.699, -9.179], [-0.098, 7.716, -9.191], [0.004, 3.223, -7.576], [3.215, 3.216, -7.508], [-3.183, 3.226, -7.515], [0.001, 5.193, -7.454], [3.211, 5.198, -7.44], [-3.216, 5.204, -7.424], [-0.022, 8.455, -7.396], [-0.02, 10.431, -7.337], [1.603, 5.854, -6.544], [-1.606, 5.846, -6.535], [-4.837, 5.843, -6.523], [4.814, 5.85, -6.513], [1.659, 7.836, -6.55], [1.595, 2.599, -6.554], [-1.582, 2.602, -6.547], [-1.664, 7.824, -6.506], [1.618, 5.23, -4.658], [1.616, 3.245, -4.701], [-1.616, 5.224, -4.648], [-1.614, 3.244, -4.695], [4.852, 5.227, -4.636], [-1.625, 8.476, -4.666], [-4.855, 5.221, -4.639], [1.626, 8.468, -4.688], [0.0, 2.62, -3.74], [0.0, 0.64, -3.74], [-3.239, 2.62, -3.74], [3.239, 5.866, -3.74], [3.239, 2.62, -3.74], [-3.239, 5.866, -3.74], [0.0, 7.846, -3.74], [0.0, 5.866, -3.74], [3.239, 5.233, -1.87], [3.239, 3.253, -1.87], [0.0, 5.233, -1.87], [0.0, 3.253, -1.87], [0.0, 0.008, -1.87], [0.0, 8.479, -1.87], [-3.239, 5.233, -1.87], [-3.239, 3.253, -1.87], [1.619, 2.62, -0.935], [-4.858, 5.866, -0.935], [-1.619, 2.62, -0.935], [4.858, 5.866, -0.935], [-1.619, 7.846, -0.935], [-1.619, 5.866, -0.935], [1.619, 7.846, -0.935], [1.619, 5.866, -0.935], [4.858, 5.233, 0.935], [-1.619, 8.479, 0.935], [1.619, 5.233, 0.935], [1.619, 3.253, 0.935], [-4.858, 5.233, 0.935], [1.619, 8.479, 0.935], [-1.619, 5.233, 0.935], [-1.619, 3.253, 0.935], [3.239, 2.62, 1.87], [-3.239, 5.866, 1.87], [0.0, 2.62, 1.87], [0.0, 0.64, 1.87], [0.0, 7.846, 1.87], [0.0, 5.866, 1.87], [-3.239, 2.62, 1.87], [3.239, 5.866, 1.87], [0.0, 0.008, 3.74], [0.0, 8.479, 3.74], [3.239, 5.233, 3.74], [3.239, 3.253, 3.74], [-3.239, 5.233, 3.74], [-3.239, 3.253, 3.74], [0.0, 5.233, 3.74], [0.0, 3.253, 3.74], [-1.62, 7.834, 4.634], [-1.618, 5.857, 4.678], [1.617, 2.612, 4.646], [-4.863, 5.857, 4.69], [1.624, 7.844, 4.652], [1.62, 5.863, 4.688], [-1.62, 2.617, 4.653], [4.856, 5.862, 4.684], [-1.617, 5.219, 6.535], [4.854, 5.222, 6.539], [1.626, 5.227, 6.547], [-4.891, 5.228, 6.554], [-1.615, 8.468, 6.507], [1.612, 3.247, 6.523], [-1.61, 3.241, 6.535], [1.659, 8.469, 6.538], [0.017, 7.829, 7.368], [-3.24, 7.828, 7.385], [-3.244, 5.851, 7.459], [0.003, 2.583, 7.427], [3.27, 7.815, 7.453], [-0.0, 5.851, 7.494], [3.245, 5.839, 7.519], [-0.032, 0.61, 7.532], [-0.002, 8.487, 9.242], [-3.336, 5.19, 9.304], [3.28, 3.237, 9.279], [0.033, 5.188, 9.346], [0.05, 3.226, 9.307], [3.27, 5.215, 9.385], [-3.158, 3.212, 9.361], [6.412, 5.243, 9.445], [-1.579, 7.656, 9.97], [1.622, 7.93, 10.106], [1.659, 2.464, 10.098], [1.632, 5.915, 10.242], [-1.664, 5.71, 10.246], [-4.892, 5.792, 10.263], [-1.531, 2.647, 10.278], [4.799, 5.91, 10.474], [-1.31, 8.067, 11.903], [1.909, 3.147, 11.969], [-2.038, 5.216, 12.113], [1.522, 8.059, 12.114], [1.746, 5.966, 12.168], [-0.969, 3.448, 12.141], [4.46, 5.815, 12.427], [-2.919, 7.91, 12.713], [0.553, 3.875, 13.043], [0.066, 7.951, 13.176], [0.528, 0.753, 13.238], [2.747, 7.827, 13.678], [-3.586, 5.939, 13.839], [2.875, 4.564, 13.869], [-1.241, 2.49, 13.916], [-1.148, 6.076, 14.187], [5.321, 4.412, 14.244], [1.203, 6.059, 14.612], [1.424, 2.542, 14.712], [-5.172, 4.292, 14.746], [-2.622, 4.221, 15.095], [-2.613, 7.822, 15.167], [3.821, 6.189, 15.18], [-0.155, 4.234, 15.533], [-0.172, 7.816, 15.652], [-0.138, 0.889, 15.687], [2.308, 7.779, 16.097], [2.303, 4.359, 16.166], [-4.127, 6.025, 16.177], [4.826, 4.356, 16.655], [-1.62, 2.584, 16.605], [-1.634, 6.017, 16.6], [0.835, 6.041, 17.069], [0.837, 9.564, 17.116], [0.889, 2.582, 17.127], [3.357, 6.077, 17.619], [-3.111, 4.29, 17.568], [-3.108, 7.807, 17.611], [-0.62, 0.859, 18.094], [-0.597, 4.307, 18.05], [-0.632, 7.794, 18.073], [1.894, 4.325, 18.601], [1.864, 7.793, 18.556], [-4.593, 6.062, 18.587], [-2.09, 6.042, 19.029], [4.376, 4.323, 19.085], [-2.099, 2.59, 19.048], [0.413, 6.052, 19.533], [0.393, 9.541, 19.539], [0.42, 2.585, 19.568], [2.902, 6.07, 20.076], [-3.574, 4.314, 19.996], [2.905, 2.57, 20.059], [-1.052, 4.315, 20.503], [-1.084, 7.783, 20.513], [5.392, 6.081, 20.513], [-5.08, 6.047, 21.03], [1.463, 4.32, 21.066], [1.427, 7.804, 21.0], [-2.555, 6.018, 21.464], [3.91, 4.316, 21.556], [-2.54, 2.617, 21.481]]}, "structure_relaxed_in_r2scan": {"lattice_angstrom": [[6.478, 5.226, 0.0], [-6.478, 5.226, 0.0], [-4.106, 1.476, 38.153]], "species": ["Ni", "Ni", "Ni", "Ni", "Ni", "Ni", "V", "V", "V", "Ni", "Ni", "Ni", "Ni", "Ni", "Ni", "Ni", "Ni", "Ni", "V", "V", "Ni", "O", "Zn", "V", "Zn", "Zn", "O", "O", "O", "Zn", "O", "O", "Zn", "Zn", "O", "Zn", "Zn", "O", "Zn", "O", "Zn", "O", "O", "Zn", "O", "Zn", "O", "O", "O", "Zn", "Zn", "Zn", "O", "Zn", "O", "O", "O", "O", "Zn", "Zn", "Zn", "Zn", "Zn", "O", "Zn", "O", "Zn", "O", "Zn", "O", "Zn", "O", "Zn", "O", "Zn", "O", "Zn", "O", "Zn", "O", "Zn", "O", "Zn", "O", "Zn", "O", "Zn", "O", "Zn", "O", "Zn", "O", "Zn", "O", "Zn", "O", "Zn", "O", "Zn", "O", "Zn", "O", "Zn", "O", "Zn", "O", "Zn", "O", "Zn", "O", "Zn", "O", "Zn", "O", "Zn", "O", "Zn", "O", "Zn", "O", "Zn", "O", "Zn", "O", "Zn", "O", "Zn", "Zn", "Zn", "Zn", "O", "O", "O", "O", "Zn", "Zn", "O", "Zn", "Zn", "O", "O", "O", "O", "Zn", "O", "Zn", "O", "Zn", "O", "Zn", "Zn", "Zn", "Zn", "O", "O", "O", "Zn", "O", "O", "O", "Zn", "O", "Zn", "O", "Zn", "V", "V", "V", "Zn", "Ni", "Ni", "Ni", "Ni", "Ni", "Ni", "Ni", "Ni", "Ni", "V", "V", "V", "Ni", "Ni", "Ni", "Ni", "Ni", "Ni", "Ni", "Ni", "Ni", "V", "V", "V", "Ni", "Ni", "Ni", "Ni", "Ni", "Ni", "Ni", "Ni", "Ni", "V", "V", "V", "Ni", "Ni", "Ni", "Ni", "Ni", "Ni", "Ni", "Ni", "Ni", "V", "V", "V", "Ni", "Ni", "Ni"], "cartesian_positions_angstrom": [[-2.527, 2.84, -16.179], [4.079, 4.57, -16.204], [-2.384, 6.312, -16.106], [-0.061, 2.817, -15.831], [0.036, 6.254, -15.676], [0.059, 9.879, -15.593], [2.491, 6.211, -15.249], [-3.97, 4.663, -15.238], [2.596, 2.819, -15.23], [4.956, 6.382, -14.731], [-1.531, 4.502, -14.682], [-1.315, 8.101, -14.66], [1.052, 4.313, -14.222], [0.937, 1.453, -14.139], [1.023, 7.96, -14.169], [-3.087, 2.745, -13.763], [3.619, 4.479, -13.817], [-2.911, 6.493, -13.699], [-0.425, 6.176, -13.255], [6.092, 5.054, -13.072], [-4.372, 4.753, -13.082], [-0.474, 4.27, -12.991], [2.179, 5.93, -12.725], [-1.204, 2.626, -12.545], [2.002, 2.896, -12.441], [-1.84, 8.291, -12.116], [-1.689, 6.318, -11.958], [5.227, 6.182, -11.831], [-5.726, 4.698, -11.727], [1.534, 7.96, -11.79], [-1.564, 3.239, -10.59], [1.668, 3.246, -10.48], [1.608, 5.313, -10.413], [-1.647, 5.205, -10.342], [-1.604, 8.538, -10.176], [4.915, 5.265, -10.112], [-4.906, 5.133, -9.983], [1.677, 8.382, -9.908], [0.054, 2.678, -9.482], [-0.026, 5.768, -9.353], [3.2, 2.632, -9.38], [3.23, 5.825, -9.319], [-3.234, 5.857, -9.352], [-3.05, 2.558, -9.361], [0.01, 0.729, -9.176], [-0.054, 7.743, -9.246], [0.018, 3.235, -7.558], [3.225, 3.221, -7.493], [-3.156, 3.239, -7.49], [0.014, 5.207, -7.468], [3.228, 5.204, -7.456], [-3.206, 5.215, -7.463], [-0.008, 8.462, -7.408], [-0.004, 10.436, -7.365], [1.62, 5.864, -6.538], [-1.601, 5.854, -6.534], [-4.822, 5.844, -6.52], [4.836, 5.852, -6.506], [1.672, 7.846, -6.572], [1.606, 2.598, -6.56], [-1.563, 2.603, -6.543], [-1.642, 7.831, -6.523], [1.618, 5.232, -4.672], [1.616, 3.247, -4.69], [-1.618, 5.228, -4.666], [-1.612, 3.248, -4.676], [4.853, 5.224, -4.647], [-1.624, 8.473, -4.66], [-4.853, 5.218, -4.654], [1.626, 8.466, -4.683], [0.0, 2.62, -3.74], [0.0, 0.64, -3.74], [-3.239, 2.62, -3.74], [3.239, 5.866, -3.74], [3.239, 2.62, -3.74], [-3.239, 5.866, -3.74], [0.0, 7.846, -3.74], [0.0, 5.866, -3.74], [3.239, 5.233, -1.87], [3.239, 3.253, -1.87], [0.0, 5.233, -1.87], [0.0, 3.253, -1.87], [0.0, 0.008, -1.87], [0.0, 8.479, -1.87], [-3.239, 5.233, -1.87], [-3.239, 3.253, -1.87], [1.619, 2.62, -0.935], [-4.858, 5.866, -0.935], [-1.619, 2.62, -0.935], [4.858, 5.866, -0.935], [-1.619, 7.846, -0.935], [-1.619, 5.866, -0.935], [1.619, 7.846, -0.935], [1.619, 5.866, -0.935], [4.858, 5.233, 0.935], [-1.619, 8.479, 0.935], [1.619, 5.233, 0.935], [1.619, 3.253, 0.935], [-4.858, 5.233, 0.935], [1.619, 8.479, 0.935], [-1.619, 5.233, 0.935], [-1.619, 3.253, 0.935], [3.239, 2.62, 1.87], [-3.239, 5.866, 1.87], [0.0, 2.62, 1.87], [0.0, 0.64, 1.87], [0.0, 7.846, 1.87], [0.0, 5.866, 1.87], [-3.239, 2.62, 1.87], [3.239, 5.866, 1.87], [0.0, 0.008, 3.74], [0.0, 8.479, 3.74], [3.239, 5.233, 3.74], [3.239, 3.253, 3.74], [-3.239, 5.233, 3.74], [-3.239, 3.253, 3.74], [0.0, 5.233, 3.74], [0.0, 3.253, 3.74], [-1.621, 7.833, 4.647], [-1.618, 5.857, 4.67], [1.618, 2.613, 4.66], [-4.862, 5.859, 4.681], [1.625, 7.846, 4.665], [1.62, 5.865, 4.68], [-1.619, 2.619, 4.666], [4.856, 5.866, 4.671], [-1.612, 5.227, 6.545], [4.856, 5.227, 6.54], [1.627, 5.236, 6.555], [-4.884, 5.237, 6.564], [-1.619, 8.475, 6.503], [1.618, 3.256, 6.522], [-1.603, 3.25, 6.534], [1.662, 8.478, 6.537], [0.014, 7.843, 7.384], [-3.24, 7.842, 7.421], [-3.238, 5.865, 7.447], [0.011, 2.593, 7.45], [3.277, 7.83, 7.473], [0.003, 5.866, 7.486], [3.25, 5.854, 7.502], [-0.032, 0.623, 7.508], [-0.013, 8.515, 9.236], [-3.325, 5.223, 9.321], [3.29, 3.256, 9.294], [0.031, 5.201, 9.361], [0.065, 3.241, 9.307], [3.276, 5.232, 9.386], [-3.149, 3.239, 9.36], [6.415, 5.272, 9.45], [-1.57, 7.675, 10.01], [1.62, 7.955, 10.097], [1.665, 2.526, 10.182], [1.637, 5.935, 10.223], [-1.654, 5.722, 10.25], [-4.891, 5.848, 10.222], [-1.516, 2.678, 10.313], [4.802, 5.936, 10.455], [-1.314, 8.03, 11.926], [1.938, 3.276, 12.016], [-2.044, 5.174, 12.132], [1.47, 8.069, 12.064], [1.855, 6.019, 12.149], [-0.886, 3.468, 12.111], [4.496, 5.843, 12.426], [-2.919, 7.874, 12.741], [0.552, 3.957, 13.119], [0.075, 7.91, 13.201], [0.526, 0.747, 13.257], [2.711, 7.857, 13.654], [-3.597, 5.913, 13.815], [2.872, 4.593, 13.804], [-1.262, 2.515, 13.904], [-1.172, 6.044, 14.2], [5.323, 4.399, 14.215], [1.173, 6.051, 14.57], [1.426, 2.532, 14.689], [-5.186, 4.277, 14.758], [-2.643, 4.202, 15.091], [-2.625, 7.818, 15.137], [3.836, 6.183, 15.135], [-0.16, 4.23, 15.536], [-0.19, 7.801, 15.652], [-0.135, 0.88, 15.687], [2.284, 7.754, 16.095], [2.284, 4.35, 16.15], [-4.141, 6.014, 16.158], [4.816, 4.355, 16.636], [-1.64, 2.569, 16.604], [-1.646, 6.009, 16.6], [0.824, 6.032, 17.076], [0.832, 9.552, 17.124], [0.893, 2.566, 17.122], [3.352, 6.067, 17.592], [-3.124, 4.28, 17.555], [-3.116, 7.801, 17.601], [-0.633, 0.846, 18.078], [-0.613, 4.296, 18.045], [-0.651, 7.785, 18.077], [1.876, 4.321, 18.587], [1.842, 7.779, 18.546], [-4.608, 6.053, 18.573], [-2.112, 6.026, 19.03], [4.36, 4.324, 19.064], [-2.112, 2.572, 19.041], [0.384, 6.041, 19.519], [0.373, 9.532, 19.546], [0.403, 2.578, 19.555], [2.871, 6.061, 20.06], [-3.589, 4.296, 19.981], [2.888, 2.569, 20.037], [-1.08, 4.294, 20.502], [-1.116, 7.78, 20.51], [5.369, 6.072, 20.502], [-5.101, 6.036, 21.0], [1.423, 4.313, 21.037], [1.394, 7.8, 20.986], [-2.577, 6.007, 21.45], [3.876, 4.314, 21.532], [-2.568, 2.602, 21.492]]}}, {"contact_face": "(101)", "contact_strains_percent": [2.5, -4.7], "area_angstrom2": 67.7, "formula": "Ni59O72V23Zn72", "electron_barrier_eV": -0.04, "hole_barrier_eV": 2.54, "interface_energy_J_per_m2": 1.64, "rough_electron_barriers_at_the_semiconductors_upper_and_lower_faces_from_the_field_in_its_middle_eV": [-0.11, 0.02], "k_mesh": [4, 4, 1], "largest_force_eV_per_angstrom": 0.036, "relaxation_settled": true, "thickest_mixed_layer_angstrom": 1.6, "contact_atoms": 82, "contact_atoms_over_3.6_angstrom_from_the_semiconductors": 45, "structure_from_the_learned_potential": {"lattice_angstrom": [[6.478, 0.0, 0.0], [0.0, 10.451, 0.0], [2.665, -4.577, 39.053]], "species": ["V", "V", "V", "V", "V", "Ni", "Ni", "Ni", "Ni", "Ni", "Ni", "Ni", "Ni", "Ni", "Ni", "Ni", "Ni", "Ni", "Zn", "Ni", "Zn", "Ni", "V", "V", "V", "O", "V", "Zn", "O", "O", "Zn", "O", "O", "Zn", "O", "O", "Zn", "Zn", "O", "Zn", "O", "Zn", "O", "Zn", "O", "Zn", "O", "Zn", "O", "O", "Zn", "Zn", "O", "Zn", "O", "Zn", "O", "O", "O", "O", "Zn", "Zn", "Zn", "Zn", "Zn", "O", "Zn", "O", "Zn", "O", "Zn", "O", "Zn", "O", "Zn", "O", "Zn", "O", "Zn", "O", "Zn", "O", "Zn", "O", "Zn", "O", "Zn", "O", "Zn", "O", "Zn", "O", "Zn", "O", "Zn", "O", "Zn", "O", "Zn", "O", "Zn", "O", "Zn", "O", "Zn", "O", "Zn", "O", "Zn", "O", "Zn", "O", "Zn", "O", "Zn", "O", "Zn", "O", "Zn", "O", "Zn", "O", "Zn", "O", "Zn", "O", "Zn", "O", "Zn", "Zn", "Zn", "Zn", "O", "O", "O", "O", "Zn", "Zn", "Zn", "O", "Zn", "O", "O", "O", "Zn", "O", "O", "O", "Zn", "Zn", "O", "Zn", "Zn", "Zn", "O", "Zn", "Zn", "O", "O", "O", "O", "O", "Zn", "O", "O", "Zn", "V", "Zn", "V", "V", "Zn", "V", "Ni", "Ni", "Ni", "Ni", "Ni", "Ni", "Ni", "Ni", "Ni", "Ni", "Ni", "Ni", "Ni", "Ni", "V", "V", "V", "V", "V", "Ni", "Ni", "Ni", "Ni", "Ni", "Ni", "Ni", "Ni", "Ni", "Ni", "Ni", "Ni", "Ni", "Ni", "Ni", "V", "V", "V", "V", "V", "Ni", "Ni", "Ni", "Ni", "Ni", "Ni", "Ni", "Ni", "Ni", "Ni", "Ni", "Ni", "Ni", "Ni", "Ni"], "cartesian_positions_angstrom": [[5.826, 6.235, -16.513], [0.628, 10.371, -16.499], [4.511, 2.055, -16.446], [3.226, 8.279, -16.442], [1.847, 4.113, -16.411], [0.366, 2.286, -15.715], [3.015, 0.141, -15.702], [5.536, 8.525, -15.713], [1.73, 6.347, -15.685], [4.123, 4.348, -15.669], [6.423, 4.636, -14.967], [1.464, 8.701, -14.913], [4.172, 6.625, -14.832], [5.268, 0.406, -14.834], [2.782, 2.459, -14.796], [1.179, 0.589, -14.279], [5.073, 2.71, -14.071], [3.667, 8.969, -14.009], [6.468, 6.853, -13.971], [6.066, 9.125, -13.404], [1.033, 3.157, -13.371], [2.285, 6.931, -13.313], [3.674, 4.883, -13.26], [3.34, 0.753, -13.218], [6.152, 0.82, -12.562], [2.106, 5.175, -12.436], [1.646, 8.933, -12.37], [4.535, 7.602, -12.224], [1.63, 0.438, -12.124], [4.855, 5.375, -12.016], [5.475, 3.316, -11.853], [4.518, 0.799, -11.76], [1.605, 8.576, -10.506], [1.676, 5.005, -10.412], [4.792, 8.274, -10.334], [1.616, 3.088, -10.225], [4.798, 10.218, -10.077], [1.633, 0.159, -10.067], [4.926, 3.31, -10.031], [4.862, 5.284, -9.985], [0.142, 5.841, -9.422], [0.028, 7.801, -9.45], [3.142, 5.836, -9.357], [3.13, 7.788, -9.374], [6.41, 0.561, -9.305], [3.252, 2.587, -9.333], [3.261, 0.582, -9.215], [0.067, 2.569, -9.208], [6.482, 8.426, -7.583], [3.211, 8.439, -7.536], [0.04, 5.214, -7.482], [3.214, 5.186, -7.443], [3.246, 3.218, -7.451], [6.463, 10.396, -7.389], [0.015, 3.242, -7.39], [3.234, 10.411, -7.34], [4.87, 5.841, -6.596], [1.596, 0.611, -6.517], [1.621, 5.856, -6.534], [4.863, 0.614, -6.505], [4.853, 7.815, -6.585], [1.6, 7.824, -6.545], [4.857, 2.606, -6.503], [1.643, 2.598, -6.496], [4.86, -0.018, -4.624], [4.859, 8.452, -4.724], [4.86, 5.243, -4.677], [4.857, 3.261, -4.663], [1.617, -0.006, -4.628], [1.617, 8.468, -4.699], [1.618, 5.229, -4.646], [1.622, 3.252, -4.658], [3.239, 7.846, -3.74], [3.239, 5.866, -3.74], [3.239, 2.62, -3.74], [3.239, 0.64, -3.74], [6.478, 7.846, -3.74], [6.478, 5.866, -3.74], [6.478, 2.62, -3.74], [6.478, 0.64, -3.74], [6.478, 0.008, -1.87], [6.478, 8.479, -1.87], [6.478, 5.233, -1.87], [6.478, 3.253, -1.87], [3.239, 0.008, -1.87], [3.239, 8.479, -1.87], [3.239, 5.233, -1.87], [3.239, 3.253, -1.87], [4.858, 7.846, -0.935], [4.858, 5.866, -0.935], [4.858, 2.62, -0.935], [4.858, 0.64, -0.935], [1.619, 7.846, -0.935], [1.619, 5.866, -0.935], [1.619, 2.62, -0.935], [1.619, 0.64, -0.935], [1.619, 0.008, 0.935], [1.619, 8.479, 0.935], [1.619, 5.233, 0.935], [1.619, 3.253, 0.935], [4.858, 0.008, 0.935], [4.858, 8.479, 0.935], [4.858, 5.233, 0.935], [4.858, 3.253, 0.935], [6.478, 7.846, 1.87], [6.478, 5.866, 1.87], [6.478, 2.62, 1.87], [6.478, 0.64, 1.87], [3.239, 7.846, 1.87], [3.239, 5.866, 1.87], [3.239, 2.62, 1.87], [3.239, 0.64, 1.87], [3.239, 0.008, 3.74], [3.239, 8.479, 3.74], [3.239, 5.233, 3.74], [3.239, 3.253, 3.74], [6.478, 0.008, 3.74], [6.478, 8.479, 3.74], [6.478, 5.233, 3.74], [6.478, 3.253, 3.74], [1.617, 7.843, 4.652], [1.62, 5.861, 4.69], [1.619, 2.61, 4.642], [1.615, 0.628, 4.708], [4.859, 7.844, 4.641], [4.862, 5.866, 4.671], [4.86, 2.603, 4.626], [4.856, 0.627, 4.698], [4.9, 5.211, 6.503], [1.638, 5.218, 6.536], [4.838, 10.44, 6.549], [1.579, 10.442, 6.564], [4.895, 3.232, 6.51], [4.846, 8.466, 6.528], [1.636, 3.233, 6.537], [1.588, 8.462, 6.551], [3.277, 2.568, 7.364], [3.225, 7.828, 7.404], [0.016, 2.561, 7.404], [3.285, 5.85, 7.447], [6.445, 7.827, 7.441], [3.214, 0.599, 7.516], [0.015, 5.846, 7.5], [6.437, 0.589, 7.565], [3.384, 5.182, 9.263], [3.37, 3.218, 9.248], [3.209, 8.444, 9.305], [0.05, 3.199, 9.301], [0.067, 5.169, 9.331], [3.176, 10.415, 9.373], [6.359, 8.448, 9.361], [6.353, 10.437, 9.449], [1.733, 2.602, 10.018], [1.556, 7.787, 10.102], [1.742, 5.816, 10.144], [4.923, 2.547, 10.202], [4.777, 7.717, 10.199], [1.548, 0.664, 10.285], [4.962, 5.717, 10.373], [4.713, 0.609, 10.458], [5.075, 3.556, 11.958], [1.471, 8.512, 11.934], [2.037, 5.256, 11.996], [2.02, 3.192, 12.0], [4.184, 7.349, 12.105], [1.467, 0.803, 12.223], [4.859, 5.491, 12.373], [4.212, 0.397, 12.434], [0.296, 3.329, 12.784], [2.545, 7.548, 12.979], [6.378, 9.354, 13.089], [3.603, 3.34, 13.319], [0.528, 5.589, 13.742], [6.07, 1.329, 13.786], [4.95, 7.504, 13.848], [2.274, 9.718, 13.901], [3.188, 5.552, 14.344], [1.945, 1.566, 14.518], [4.557, 9.901, 14.616], [5.73, 3.698, 14.73], [0.711, 7.784, 14.752], [1.666, 3.867, 15.28], [4.226, 1.863, 15.314], [3.045, 7.972, 15.368], [0.427, 10.147, 15.451], [5.482, 5.967, 15.507], [1.422, 6.116, 16.145], [0.159, 2.001, 16.133], [2.764, 10.361, 16.149], [5.332, 8.296, 16.202], [3.937, 4.118, 16.204], [5.063, 0.148, 16.973], [1.218, 8.458, 17.022], [6.345, 4.289, 17.017], [2.45, 2.204, 16.945], [3.714, 6.387, 17.032], [4.797, 2.436, 17.755], [0.929, 0.327, 17.782], [6.1, 6.605, 17.803], [2.19, 4.504, 17.783], [3.53, 8.708, 17.794], [3.273, 0.574, 18.583], [5.863, 8.936, 18.595], [4.549, 4.738, 18.592], [0.681, 2.648, 18.579], [1.962, 6.824, 18.616], [1.7, 9.136, 19.391], [4.299, 7.042, 19.395], [3.012, 2.847, 19.372], [5.606, 0.778, 19.362], [0.409, 4.961, 19.389], [4.032, 9.339, 20.186], [0.15, 7.266, 20.184], [5.346, 3.068, 20.16], [1.457, 0.987, 20.161], [2.756, 5.149, 20.171], [3.826, 1.188, 20.976], [6.343, 9.581, 20.984], [5.108, 5.378, 20.979], [1.215, 3.315, 20.961], [2.505, 7.482, 20.979], [2.2, 9.791, 21.75], [4.851, 7.699, 21.8], [3.571, 3.501, 21.768], [6.166, 1.441, 21.764], [0.976, 5.631, 21.766]]}, "structure_relaxed_in_r2scan": {"lattice_angstrom": [[6.478, 0.0, 0.0], [0.0, 10.451, 0.0], [2.684, -4.58, 39.048]], "species": ["V", "V", "V", "V", "V", "Ni", "Ni", "Ni", "Ni", "Ni", "Ni", "Ni", "Ni", "Ni", "Ni", "Ni", "Ni", "Ni", "Zn", "Ni", "Zn", "Ni", "V", "V", "V", "O", "V", "Zn", "O", "O", "Zn", "O", "O", "Zn", "O", "O", "Zn", "Zn", "O", "Zn", "O", "Zn", "O", "Zn", "O", "Zn", "O", "Zn", "O", "O", "Zn", "Zn", "O", "Zn", "O", "Zn", "O", "O", "O", "O", "Zn", "Zn", "Zn", "Zn", "Zn", "O", "Zn", "O", "Zn", "O", "Zn", "O", "Zn", "O", "Zn", "O", "Zn", "O", "Zn", "O", "Zn", "O", "Zn", "O", "Zn", "O", "Zn", "O", "Zn", "O", "Zn", "O", "Zn", "O", "Zn", "O", "Zn", "O", "Zn", "O", "Zn", "O", "Zn", "O", "Zn", "O", "Zn", "O", "Zn", "O", "Zn", "O", "Zn", "O", "Zn", "O", "Zn", "O", "Zn", "O", "Zn", "O", "Zn", "O", "Zn", "O", "Zn", "O", "Zn", "Zn", "Zn", "Zn", "O", "O", "O", "O", "Zn", "Zn", "Zn", "O", "Zn", "O", "O", "O", "Zn", "O", "O", "O", "Zn", "Zn", "O", "Zn", "Zn", "Zn", "O", "Zn", "Zn", "O", "O", "O", "O", "O", "Zn", "O", "O", "Zn", "V", "Zn", "V", "V", "Zn", "V", "Ni", "Ni", "Ni", "Ni", "Ni", "Ni", "Ni", "Ni", "Ni", "Ni", "Ni", "Ni", "Ni", "Ni", "V", "V", "V", "V", "V", "Ni", "Ni", "Ni", "Ni", "Ni", "Ni", "Ni", "Ni", "Ni", "Ni", "Ni", "Ni", "Ni", "Ni", "Ni", "V", "V", "V", "V", "V", "Ni", "Ni", "Ni", "Ni", "Ni", "Ni", "Ni", "Ni", "Ni", "Ni", "Ni", "Ni", "Ni", "Ni", "Ni"], "cartesian_positions_angstrom": [[5.801, 6.237, -16.512], [0.62, 10.372, -16.486], [4.503, 2.055, -16.451], [3.199, 8.289, -16.459], [1.822, 4.134, -16.363], [0.359, 2.294, -15.703], [3.018, 0.146, -15.708], [5.499, 8.526, -15.724], [1.667, 6.357, -15.681], [4.091, 4.343, -15.661], [6.385, 4.651, -14.948], [1.47, 8.708, -14.919], [4.141, 6.622, -14.846], [5.278, 0.424, -14.861], [2.783, 2.458, -14.8], [1.197, 0.602, -14.256], [5.067, 2.731, -14.077], [3.677, 9.005, -14.016], [6.43, 6.858, -13.97], [6.09, 9.157, -13.434], [1.036, 3.169, -13.384], [2.266, 6.936, -13.307], [3.755, 4.914, -13.254], [3.341, 0.739, -13.216], [6.121, 0.847, -12.578], [2.181, 5.158, -12.432], [1.629, 8.924, -12.391], [4.536, 7.699, -12.236], [1.68, 0.439, -12.118], [4.924, 5.427, -12.008], [5.484, 3.33, -11.863], [4.522, 0.892, -11.729], [1.604, 8.588, -10.494], [1.689, 5.028, -10.455], [4.78, 8.292, -10.303], [1.632, 3.122, -10.173], [4.791, 10.238, -10.121], [1.639, 0.189, -10.105], [4.931, 3.359, -10.023], [4.87, 5.336, -10.018], [0.161, 5.865, -9.413], [0.037, 7.826, -9.477], [3.143, 5.859, -9.346], [3.108, 7.812, -9.381], [6.413, 0.576, -9.31], [3.277, 2.597, -9.347], [3.262, 0.594, -9.207], [0.059, 2.584, -9.227], [6.483, 8.434, -7.57], [3.207, 8.444, -7.512], [0.05, 5.218, -7.516], [3.215, 5.19, -7.473], [3.253, 3.224, -7.432], [6.466, 10.408, -7.422], [0.018, 3.248, -7.379], [3.234, 10.419, -7.357], [4.876, 5.84, -6.596], [1.594, 0.616, -6.51], [1.625, 5.854, -6.525], [4.868, 0.618, -6.5], [4.856, 7.815, -6.6], [1.595, 7.822, -6.55], [4.863, 2.611, -6.509], [1.645, 2.603, -6.508], [4.861, -0.019, -4.641], [4.859, 8.45, -4.715], [4.861, 5.243, -4.698], [4.857, 3.262, -4.648], [1.616, -0.005, -4.643], [1.616, 8.469, -4.686], [1.618, 5.225, -4.66], [1.622, 3.249, -4.646], [3.239, 7.846, -3.74], [3.239, 5.866, -3.74], [3.239, 2.62, -3.74], [3.239, 0.64, -3.74], [6.478, 7.846, -3.74], [6.478, 5.866, -3.74], [6.478, 2.62, -3.74], [6.478, 0.64, -3.74], [6.478, 0.008, -1.87], [6.478, 8.479, -1.87], [6.478, 5.233, -1.87], [6.478, 3.253, -1.87], [3.239, 0.008, -1.87], [3.239, 8.479, -1.87], [3.239, 5.233, -1.87], [3.239, 3.253, -1.87], [4.858, 7.846, -0.935], [4.858, 5.866, -0.935], [4.858, 2.62, -0.935], [4.858, 0.64, -0.935], [1.619, 7.846, -0.935], [1.619, 5.866, -0.935], [1.619, 2.62, -0.935], [1.619, 0.64, -0.935], [1.619, 0.008, 0.935], [1.619, 8.479, 0.935], [1.619, 5.233, 0.935], [1.619, 3.253, 0.935], [4.858, 0.008, 0.935], [4.858, 8.479, 0.935], [4.858, 5.233, 0.935], [4.858, 3.253, 0.935], [6.478, 7.846, 1.87], [6.478, 5.866, 1.87], [6.478, 2.62, 1.87], [6.478, 0.64, 1.87], [3.239, 7.846, 1.87], [3.239, 5.866, 1.87], [3.239, 2.62, 1.87], [3.239, 0.64, 1.87], [3.239, 0.008, 3.74], [3.239, 8.479, 3.74], [3.239, 5.233, 3.74], [3.239, 3.253, 3.74], [6.478, 0.008, 3.74], [6.478, 8.479, 3.74], [6.478, 5.233, 3.74], [6.478, 3.253, 3.74], [1.616, 7.843, 4.673], [1.62, 5.86, 4.681], [1.618, 2.608, 4.655], [1.614, 0.626, 4.698], [4.859, 7.844, 4.664], [4.863, 5.865, 4.661], [4.861, 2.601, 4.638], [4.857, 0.624, 4.689], [4.904, 5.216, 6.515], [1.635, 5.223, 6.55], [4.841, 10.435, 6.559], [1.575, 10.44, 6.575], [4.893, 3.236, 6.5], [4.851, 8.46, 6.538], [1.631, 3.236, 6.528], [1.587, 8.459, 6.555], [3.275, 2.571, 7.377], [3.224, 7.831, 7.443], [0.011, 2.561, 7.421], [3.286, 5.854, 7.436], [6.45, 7.836, 7.495], [3.212, 0.602, 7.494], [0.016, 5.853, 7.496], [6.436, 0.587, 7.558], [3.384, 5.206, 9.28], [3.355, 3.239, 9.231], [3.209, 8.444, 9.323], [0.041, 3.215, 9.286], [0.072, 5.187, 9.36], [3.177, 10.416, 9.38], [6.38, 8.448, 9.403], [6.346, 10.443, 9.483], [1.723, 2.608, 10.017], [1.573, 7.807, 10.216], [1.745, 5.831, 10.156], [4.907, 2.56, 10.207], [4.783, 7.726, 10.249], [1.551, 0.672, 10.259], [4.958, 5.726, 10.362], [4.705, 0.629, 10.422], [5.068, 3.575, 11.93], [1.558, 8.58, 12.035], [2.081, 5.199, 12.011], [1.983, 3.154, 11.979], [4.162, 7.306, 12.108], [1.498, 0.815, 12.218], [4.859, 5.478, 12.405], [4.202, 0.458, 12.466], [0.264, 3.313, 12.751], [2.553, 7.471, 13.052], [6.326, 9.405, 13.083], [3.63, 3.314, 13.359], [0.574, 5.609, 13.729], [6.096, 1.353, 13.75], [4.884, 7.538, 13.861], [2.254, 9.664, 13.831], [3.209, 5.539, 14.423], [1.996, 1.547, 14.505], [4.536, 9.919, 14.623], [5.734, 3.722, 14.71], [0.649, 7.815, 14.74], [1.682, 3.85, 15.267], [4.262, 1.881, 15.305], [3.007, 7.99, 15.367], [0.426, 10.171, 15.446], [5.52, 5.987, 15.494], [1.428, 6.133, 16.128], [0.172, 2.016, 16.119], [2.751, 10.364, 16.133], [5.317, 8.31, 16.202], [3.952, 4.109, 16.216], [5.056, 0.158, 16.965], [1.197, 8.464, 17.013], [6.351, 4.3, 17.002], [2.461, 2.198, 16.93], [3.719, 6.389, 17.01], [4.814, 2.438, 17.762], [0.921, 0.33, 17.784], [6.096, 6.606, 17.796], [2.192, 4.509, 17.775], [3.513, 8.718, 17.793], [3.272, 0.583, 18.577], [5.856, 8.947, 18.592], [4.557, 4.744, 18.584], [0.691, 2.656, 18.57], [1.968, 6.831, 18.604], [1.7, 9.138, 19.397], [4.31, 7.054, 19.382], [3.017, 2.853, 19.362], [5.6, 0.781, 19.364], [0.417, 4.965, 19.379], [4.029, 9.336, 20.188], [0.157, 7.269, 20.178], [5.348, 3.07, 20.159], [1.447, 0.984, 20.159], [2.76, 5.152, 20.16], [3.826, 1.196, 20.971], [6.353, 9.592, 20.978], [5.113, 5.394, 20.972], [1.214, 3.314, 20.939], [2.521, 7.483, 20.978], [2.206, 9.791, 21.755], [4.86, 7.71, 21.802], [3.558, 3.503, 21.761], [6.156, 1.449, 21.777], [0.992, 5.634, 21.745]]}}, {"contact_face": "(112)", "contact_strains_percent": [5.9, -0.4], "area_angstrom2": 67.7, "formula": "Ni63O72V21Zn72", "electron_barrier_eV": -0.09, "hole_barrier_eV": 2.59, "interface_energy_J_per_m2": 1.31, "k_mesh": [6, 2, 1], "largest_force_eV_per_angstrom": 0.082, "relaxation_settled": true, "thickest_mixed_layer_angstrom": 0.0, "contact_atoms": 84, "contact_atoms_over_3.6_angstrom_from_the_semiconductors": 59, "structure_from_the_learned_potential": {"lattice_angstrom": [[0.0, 5.226, 0.0], [-12.955, 0.0, 0.0], [4.351, -2.537, 39.795]], "species": ["Ni", "Ni", "Ni", "Ni", "Ni", "V", "Ni", "Ni", "V", "V", "Ni", "Ni", "Ni", "Ni", "Ni", "Ni", "Ni", "Ni", "Ni", "Ni", "Ni", "V", "V", "V", "O", "O", "Zn", "Zn", "Zn", "Zn", "O", "O", "Zn", "Zn", "O", "O", "O", "O", "Zn", "Zn", "O", "O", "O", "O", "Zn", "Zn", "Zn", "Zn", "Zn", "O", "O", "Zn", "O", "Zn", "Zn", "O", "O", "O", "O", "O", "Zn", "Zn", "Zn", "Zn", "Zn", "O", "Zn", "O", "Zn", "O", "Zn", "O", "Zn", "O", "Zn", "O", "Zn", "O", "Zn", "O", "Zn", "O", "Zn", "O", "Zn", "O", "Zn", "O", "Zn", "O", "Zn", "O", "Zn", "O", "Zn", "O", "Zn", "O", "Zn", "O", "Zn", "O", "Zn", "O", "Zn", "O", "Zn", "O", "Zn", "O", "Zn", "O", "Zn", "O", "Zn", "O", "Zn", "O", "Zn", "O", "Zn", "O", "Zn", "O", "Zn", "O", "Zn", "O", "Zn", "Zn", "Zn", "Zn", "O", "O", "O", "O", "O", "Zn", "Zn", "Zn", "O", "O", "O", "Zn", "Zn", "Zn", "Zn", "Zn", "O", "O", "O", "O", "Zn", "Zn", "O", "O", "O", "O", "Zn", "Zn", "O", "O", "Zn", "Zn", "Zn", "Zn", "O", "O", "V", "V", "V", "Ni", "Ni", "Ni", "Ni", "Ni", "Ni", "Ni", "Ni", "Ni", "Ni", "Ni", "V", "V", "Ni", "V", "Ni", "Ni", "Ni", "Ni", "Ni", "Ni", "V", "V", "V", "Ni", "Ni", "Ni", "Ni", "Ni", "Ni", "Ni", "Ni", "Ni", "V", "V", "V", "Ni", "Ni", "Ni", "Ni", "Ni", "Ni", "Ni", "Ni", "Ni", "V", "V", "V", "Ni", "Ni", "Ni", "Ni", "Ni", "Ni", "Ni", "Ni", "Ni"], "cartesian_positions_angstrom": [[-10.06, 4.37, -15.942], [-1.426, 4.358, -15.953], [-10.093, 1.656, -15.925], [-1.456, 1.67, -15.928], [-3.607, 0.376, -15.909], [-12.248, 3.023, -15.922], [-7.924, 0.396, -15.899], [-5.798, 1.642, -15.874], [-3.66, 3.03, -15.895], [-7.971, 3.002, -15.869], [-5.808, 4.359, -15.845], [-12.252, 0.395, -15.849], [-10.73, 3.062, -14.098], [-2.167, 3.084, -14.094], [-4.209, 1.698, -14.022], [-6.46, 2.972, -13.978], [-12.938, 1.756, -13.973], [-8.687, 1.638, -13.963], [-4.265, 4.337, -13.928], [-8.649, 4.367, -13.921], [-12.928, 4.236, -13.925], [-2.092, 0.358, -13.704], [-10.848, 0.363, -13.672], [-6.428, 0.417, -13.513], [-7.937, 0.38, -12.412], [-5.065, 0.322, -12.332], [-7.921, 2.888, -12.115], [-4.92, 2.854, -12.1], [-11.628, 2.597, -12.034], [-1.34, 2.554, -12.012], [-1.916, 0.533, -11.982], [-10.963, 0.574, -11.956], [-8.107, 5.25, -10.383], [-4.866, 5.221, -10.33], [-8.103, 3.243, -10.268], [-4.848, 3.219, -10.244], [-11.362, 3.154, -10.222], [-1.598, 3.139, -10.206], [-1.647, 5.106, -10.155], [-11.307, 5.121, -10.154], [-6.493, 0.614, -9.426], [-9.66, 0.582, -9.342], [-3.29, 0.567, -9.339], [-12.955, 0.537, -9.33], [-9.703, 2.552, -9.325], [-6.485, 2.589, -9.315], [-3.25, 2.537, -9.3], [-12.95, 2.507, -9.226], [-6.485, 5.221, -7.505], [-6.48, 3.24, -7.491], [-9.712, 3.215, -7.49], [-9.688, 5.194, -7.444], [-3.243, 3.21, -7.473], [-3.266, 5.188, -7.434], [-12.955, 5.178, -7.404], [-12.953, 3.203, -7.427], [-11.319, 0.607, -6.55], [-1.634, 0.605, -6.549], [-4.883, 0.623, -6.556], [-8.079, 0.627, -6.551], [-8.091, 2.606, -6.525], [-4.873, 2.603, -6.522], [-11.311, 2.586, -6.509], [-1.637, 2.584, -6.505], [-4.862, 0.007, -4.658], [-4.858, 3.252, -4.682], [-1.622, 0.001, -4.646], [-1.62, 3.248, -4.673], [-11.333, 0.002, -4.649], [-11.334, 3.248, -4.675], [-8.094, 0.007, -4.657], [-8.097, 3.252, -4.683], [-6.478, 2.62, -3.74], [-6.478, 0.64, -3.74], [-3.239, 2.62, -3.74], [-3.239, 0.64, -3.74], [0.0, 2.62, -3.74], [0.0, 0.64, -3.74], [-9.716, 2.62, -3.74], [-9.716, 0.64, -3.74], [-3.239, 0.008, -1.87], [-3.239, 3.253, -1.87], [0.0, 0.008, -1.87], [0.0, 3.253, -1.87], [-9.716, 0.008, -1.87], [-9.716, 3.253, -1.87], [-6.478, 0.008, -1.87], [-6.478, 3.253, -1.87], [-4.858, 2.62, -0.935], [-4.858, 0.64, -0.935], [-1.619, 2.62, -0.935], [-1.619, 0.64, -0.935], [-11.336, 2.62, -0.935], [-11.336, 0.64, -0.935], [-8.097, 2.62, -0.935], [-8.097, 0.64, -0.935], [-1.619, 0.008, 0.935], [-1.619, 3.253, 0.935], [-11.336, 0.008, 0.935], [-11.336, 3.253, 0.935], [-8.097, 0.008, 0.935], [-8.097, 3.253, 0.935], [-4.858, 0.008, 0.935], [-4.858, 3.253, 0.935], [-3.239, 2.62, 1.87], [-3.239, 0.64, 1.87], [0.0, 2.62, 1.87], [0.0, 0.64, 1.87], [-9.716, 2.62, 1.87], [-9.716, 0.64, 1.87], [-6.478, 2.62, 1.87], [-6.478, 0.64, 1.87], [0.0, 0.008, 3.74], [0.0, 3.253, 3.74], [-9.716, 0.008, 3.74], [-9.716, 3.253, 3.74], [-6.478, 0.008, 3.74], [-6.478, 3.253, 3.74], [-3.239, 0.008, 3.74], [-3.239, 3.253, 3.74], [-1.621, 2.617, 4.65], [-1.621, 0.638, 4.673], [-11.334, 2.618, 4.653], [-11.335, 0.639, 4.674], [-8.094, 2.621, 4.657], [-8.097, 0.641, 4.68], [-4.862, 2.62, 4.657], [-4.858, 0.639, 4.682], [-11.318, 5.209, 6.51], [-1.638, 5.207, 6.509], [-8.088, 5.223, 6.523], [-4.866, 5.22, 6.526], [-8.08, 3.245, 6.549], [-4.876, 3.241, 6.549], [-1.629, 3.227, 6.548], [-11.322, 3.229, 6.552], [-12.956, 0.606, 7.431], [-12.954, 2.582, 7.42], [-3.26, 2.584, 7.432], [-9.691, 2.592, 7.445], [-9.712, 0.613, 7.479], [-3.241, 0.605, 7.483], [-6.478, 0.631, 7.487], [-6.48, 2.612, 7.49], [-12.956, 5.148, 9.237], [-9.704, 5.179, 9.31], [-6.478, 5.207, 9.314], [-3.24, 5.168, 9.318], [-3.285, 3.197, 9.328], [-12.955, 3.177, 9.343], [-9.664, 3.208, 9.344], [-6.482, 3.233, 9.403], [-1.647, 2.536, 10.178], [-11.305, 2.534, 10.174], [-11.355, 0.566, 10.213], [-1.593, 0.568, 10.227], [-4.847, 0.602, 10.252], [-8.101, 0.635, 10.257], [-4.859, 2.612, 10.303], [-8.094, 2.638, 10.352], [-2.023, 3.241, 11.97], [-11.015, 3.208, 11.991], [-11.624, 5.226, 12.024], [-1.333, 5.244, 12.042], [-8.047, 0.268, 12.113], [-4.992, 0.331, 12.123], [-5.108, 2.708, 12.319], [-7.907, 3.055, 12.343], [-6.473, 3.097, 13.466], [-2.101, 3.055, 13.694], [-10.843, 3.039, 13.714], [-12.959, 1.697, 13.936], [-4.262, 1.866, 13.931], [-8.638, 1.796, 13.927], [-12.95, 4.438, 13.983], [-6.474, 0.377, 13.992], [-8.728, 4.364, 14.043], [-4.271, 4.418, 14.064], [-10.752, 0.549, 14.093], [-2.195, 0.525, 14.115], [-0.674, 3.08, 15.869], [-7.111, 1.817, 15.844], [-9.266, 0.49, 15.902], [-4.97, 0.486, 15.915], [-5.005, 3.092, 15.918], [-0.68, 0.482, 15.94], [-9.323, 3.048, 15.926], [-11.468, 4.359, 15.935], [-7.144, 4.328, 15.914], [-2.87, 1.829, 15.957], [-11.499, 1.811, 15.964], [-2.818, 4.344, 15.965], [-7.887, 3.073, 17.874], [-12.21, 3.092, 17.913], [-3.586, 3.09, 17.917], [-10.048, 1.772, 17.925], [-1.404, 1.792, 17.919], [-5.726, 1.78, 17.908], [-10.036, 4.387, 17.913], [-1.397, 4.379, 17.93], [-5.721, 4.399, 17.913], [-12.192, 0.466, 17.932], [-3.544, 0.474, 17.926], [-7.853, 0.48, 17.878], [-6.45, 0.476, 19.902], [-10.767, 0.463, 19.905], [-2.13, 0.474, 19.919], [-8.595, 4.391, 19.885], [-12.934, 4.388, 19.926], [-4.288, 4.397, 19.91], [-8.599, 1.776, 19.891], [-12.93, 1.776, 19.92], [-4.289, 1.778, 19.91], [-10.766, 3.087, 19.904], [-2.132, 3.084, 19.926], [-6.448, 3.088, 19.894], [-4.995, 3.094, 21.898], [-9.322, 3.095, 21.893], [-0.693, 3.076, 21.936], [-7.174, 1.794, 21.894], [-11.485, 1.778, 21.884], [-2.856, 1.771, 21.913], [-7.174, 4.382, 21.893], [-11.492, 4.388, 21.894], [-2.854, 4.397, 21.909], [-9.34, 0.47, 21.878], [-0.723, 0.474, 21.933], [-5.033, 0.472, 21.897]]}, "structure_relaxed_in_r2scan": {"lattice_angstrom": [[0.0, 5.226, 0.0], [-12.955, 0.0, 0.0], [4.404, -2.545, 39.794]], "species": ["Ni", "Ni", "Ni", "Ni", "Ni", "V", "Ni", "Ni", "V", "V", "Ni", "Ni", "Ni", "Ni", "Ni", "Ni", "Ni", "Ni", "Ni", "Ni", "Ni", "V", "V", "V", "O", "O", "Zn", "Zn", "Zn", "Zn", "O", "O", "Zn", "Zn", "O", "O", "O", "O", "Zn", "Zn", "O", "O", "O", "O", "Zn", "Zn", "Zn", "Zn", "Zn", "O", "O", "Zn", "O", "Zn", "Zn", "O", "O", "O", "O", "O", "Zn", "Zn", "Zn", "Zn", "Zn", "O", "Zn", "O", "Zn", "O", "Zn", "O", "Zn", "O", "Zn", "O", "Zn", "O", "Zn", "O", "Zn", "O", "Zn", "O", "Zn", "O", "Zn", "O", "Zn", "O", "Zn", "O", "Zn", "O", "Zn", "O", "Zn", "O", "Zn", "O", "Zn", "O", "Zn", "O", "Zn", "O", "Zn", "O", "Zn", "O", "Zn", "O", "Zn", "O", "Zn", "O", "Zn", "O", "Zn", "O", "Zn", "O", "Zn", "O", "Zn", "O", "Zn", "O", "Zn", "Zn", "Zn", "Zn", "O", "O", "O", "O", "O", "Zn", "Zn", "Zn", "O", "O", "O", "Zn", "Zn", "Zn", "Zn", "Zn", "O", "O", "O", "O", "Zn", "Zn", "O", "O", "O", "O", "Zn", "Zn", "O", "O", "Zn", "Zn", "Zn", "Zn", "O", "O", "V", "V", "V", "Ni", "Ni", "Ni", "Ni", "Ni", "Ni", "Ni", "Ni", "Ni", "Ni", "Ni", "V", "V", "Ni", "V", "Ni", "Ni", "Ni", "Ni", "Ni", "Ni", "V", "V", "V", "Ni", "Ni", "Ni", "Ni", "Ni", "Ni", "Ni", "Ni", "Ni", "V", "V", "V", "Ni", "Ni", "Ni", "Ni", "Ni", "Ni", "Ni", "Ni", "Ni", "V", "V", "V", "Ni", "Ni", "Ni", "Ni", "Ni", "Ni", "Ni", "Ni", "Ni"], "cartesian_positions_angstrom": [[-10.055, 4.379, -15.941], [-1.421, 4.364, -15.946], [-10.09, 1.672, -15.918], [-1.461, 1.692, -15.918], [-3.61, 0.38, -15.928], [-12.219, 3.035, -15.918], [-7.93, 0.406, -15.914], [-5.784, 1.65, -15.877], [-3.64, 3.041, -15.895], [-7.962, 3.008, -15.871], [-5.802, 4.363, -15.848], [-12.254, 0.407, -15.842], [-10.712, 3.079, -14.074], [-2.19, 3.11, -14.062], [-4.213, 1.703, -14.032], [-6.448, 2.975, -13.982], [-12.946, 1.769, -13.962], [-8.666, 1.641, -13.971], [-4.291, 4.355, -13.944], [-8.615, 4.386, -13.932], [-12.924, 4.243, -13.925], [-2.088, 0.356, -13.718], [-10.833, 0.363, -13.68], [-6.428, 0.44, -13.559], [-7.926, 0.412, -12.376], [-5.117, 0.352, -12.306], [-7.912, 2.891, -12.134], [-4.886, 2.858, -12.124], [-11.656, 2.6, -12.039], [-1.347, 2.535, -12.008], [-1.906, 0.509, -11.988], [-10.959, 0.562, -11.965], [-8.107, 5.262, -10.412], [-4.874, 5.228, -10.352], [-8.102, 3.248, -10.282], [-4.851, 3.22, -10.262], [-11.359, 3.158, -10.223], [-1.607, 3.136, -10.2], [-1.648, 5.104, -10.172], [-11.304, 5.127, -10.172], [-6.496, 0.616, -9.417], [-9.658, 0.585, -9.341], [-3.295, 0.564, -9.342], [-12.956, 0.538, -9.33], [-9.696, 2.555, -9.339], [-6.487, 2.59, -9.332], [-3.261, 2.535, -9.308], [-12.95, 2.511, -9.234], [-6.486, 5.219, -7.52], [-6.48, 3.237, -7.492], [-9.71, 3.214, -7.488], [-9.686, 5.193, -7.459], [-3.247, 3.209, -7.469], [-3.268, 5.186, -7.45], [-12.954, 5.177, -7.42], [-12.954, 3.202, -7.423], [-11.319, 0.605, -6.55], [-1.635, 0.603, -6.549], [-4.884, 0.62, -6.554], [-8.078, 0.624, -6.548], [-8.09, 2.602, -6.532], [-4.876, 2.599, -6.528], [-11.309, 2.585, -6.516], [-1.639, 2.582, -6.512], [-4.863, 0.005, -4.668], [-4.859, 3.25, -4.678], [-1.622, 0.0, -4.657], [-1.621, 3.247, -4.669], [-11.333, 0.001, -4.659], [-11.334, 3.247, -4.671], [-8.093, 0.005, -4.666], [-8.097, 3.25, -4.679], [-6.478, 2.62, -3.74], [-6.478, 0.64, -3.74], [-3.239, 2.62, -3.74], [-3.239, 0.64, -3.74], [0.0, 2.62, -3.74], [0.0, 0.64, -3.74], [-9.716, 2.62, -3.74], [-9.716, 0.64, -3.74], [-3.239, 0.008, -1.87], [-3.239, 3.253, -1.87], [0.0, 0.008, -1.87], [0.0, 3.253, -1.87], [-9.716, 0.008, -1.87], [-9.716, 3.253, -1.87], [-6.478, 0.008, -1.87], [-6.478, 3.253, -1.87], [-4.858, 2.62, -0.935], [-4.858, 0.64, -0.935], [-1.619, 2.62, -0.935], [-1.619, 0.64, -0.935], [-11.336, 2.62, -0.935], [-11.336, 0.64, -0.935], [-8.097, 2.62, -0.935], [-8.097, 0.64, -0.935], [-1.619, 0.008, 0.935], [-1.619, 3.253, 0.935], [-11.336, 0.008, 0.935], [-11.336, 3.253, 0.935], [-8.097, 0.008, 0.935], [-8.097, 3.253, 0.935], [-4.858, 0.008, 0.935], [-4.858, 3.253, 0.935], [-3.239, 2.62, 1.87], [-3.239, 0.64, 1.87], [0.0, 2.62, 1.87], [0.0, 0.64, 1.87], [-9.716, 2.62, 1.87], [-9.716, 0.64, 1.87], [-6.478, 2.62, 1.87], [-6.478, 0.64, 1.87], [0.0, 0.008, 3.74], [0.0, 3.253, 3.74], [-9.716, 0.008, 3.74], [-9.716, 3.253, 3.74], [-6.478, 0.008, 3.74], [-6.478, 3.253, 3.74], [-3.239, 0.008, 3.74], [-3.239, 3.253, 3.74], [-1.621, 2.615, 4.658], [-1.621, 0.636, 4.67], [-11.334, 2.617, 4.662], [-11.334, 0.637, 4.671], [-8.094, 2.619, 4.665], [-8.097, 0.639, 4.676], [-4.862, 2.618, 4.664], [-4.858, 0.637, 4.679], [-11.317, 5.206, 6.517], [-1.639, 5.205, 6.516], [-8.085, 5.219, 6.528], [-4.866, 5.217, 6.533], [-8.081, 3.24, 6.546], [-4.878, 3.238, 6.546], [-1.63, 3.225, 6.548], [-11.324, 3.226, 6.553], [-12.956, 0.604, 7.431], [-12.957, 2.58, 7.435], [-3.263, 2.582, 7.447], [-9.69, 2.588, 7.458], [-9.708, 0.61, 7.474], [-3.242, 0.605, 7.482], [-6.478, 0.628, 7.488], [-6.48, 2.608, 7.503], [-12.959, 5.151, 9.247], [-9.693, 5.174, 9.318], [-6.477, 5.209, 9.331], [-3.247, 5.172, 9.334], [-3.292, 3.201, 9.328], [-12.962, 3.176, 9.346], [-9.663, 3.203, 9.346], [-6.483, 3.236, 9.395], [-1.656, 2.542, 10.202], [-11.308, 2.526, 10.186], [-11.347, 0.558, 10.208], [-1.598, 0.573, 10.233], [-4.849, 0.609, 10.262], [-8.1, 0.635, 10.277], [-4.863, 2.633, 10.334], [-8.088, 2.641, 10.374], [-2.044, 3.239, 11.98], [-11.041, 3.172, 11.996], [-11.608, 5.194, 12.02], [-1.301, 5.25, 12.053], [-8.089, 0.246, 12.134], [-5.011, 0.37, 12.142], [-5.166, 2.682, 12.301], [-7.874, 3.135, 12.297], [-6.496, 3.132, 13.518], [-2.117, 3.047, 13.704], [-10.852, 3.027, 13.726], [-12.975, 1.7, 13.94], [-4.292, 1.9, 13.941], [-8.623, 1.794, 13.94], [-12.952, 4.445, 13.976], [-6.495, 0.371, 13.996], [-8.738, 4.365, 14.057], [-4.297, 4.423, 14.052], [-10.746, 0.569, 14.065], [-2.225, 0.543, 14.092], [-0.683, 3.083, 15.864], [-7.125, 1.812, 15.846], [-9.298, 0.496, 15.902], [-4.991, 0.481, 15.912], [-5.013, 3.1, 15.931], [-0.721, 0.485, 15.938], [-9.329, 3.042, 15.94], [-11.476, 4.37, 15.926], [-7.171, 4.322, 15.917], [-2.894, 1.835, 15.958], [-11.52, 1.814, 15.957], [-2.834, 4.349, 15.949], [-7.882, 3.07, 17.893], [-12.198, 3.097, 17.917], [-3.583, 3.096, 17.918], [-10.045, 1.768, 17.927], [-1.39, 1.787, 17.908], [-5.719, 1.78, 17.908], [-10.029, 4.393, 17.911], [-1.387, 4.384, 17.913], [-5.72, 4.4, 17.914], [-12.185, 0.464, 17.917], [-3.544, 0.472, 17.916], [-7.848, 0.482, 17.878], [-6.432, 0.479, 19.906], [-10.75, 0.461, 19.904], [-2.114, 0.475, 19.912], [-8.58, 4.394, 19.888], [-12.919, 4.391, 19.921], [-4.273, 4.399, 19.909], [-8.587, 1.78, 19.897], [-12.914, 1.777, 19.913], [-4.274, 1.78, 19.908], [-10.749, 3.088, 19.903], [-2.116, 3.084, 19.916], [-6.432, 3.088, 19.9], [-4.962, 3.095, 21.895], [-9.299, 3.101, 21.89], [-0.664, 3.074, 21.917], [-7.155, 1.79, 21.906], [-11.456, 1.771, 21.882], [-2.828, 1.772, 21.908], [-7.154, 4.388, 21.906], [-11.467, 4.394, 21.893], [-2.824, 4.396, 21.903], [-9.311, 0.467, 21.89], [-0.694, 0.474, 21.931], [-5.0, 0.47, 21.902]]}}, {"contact_face": "(103)", "contact_strains_percent": [4.6, -2.4], "area_angstrom2": 67.7, "formula": "Ni60O72V23Zn72", "electron_barrier_eV": -0.07, "hole_barrier_eV": 2.57, "interface_energy_J_per_m2": 1.69, "rough_electron_barriers_at_the_semiconductors_upper_and_lower_faces_from_the_field_in_its_middle_eV": [0.08, -0.22], "k_mesh": [4, 4, 1], "largest_force_eV_per_angstrom": 0.077, "relaxation_settled": true, "thickest_mixed_layer_angstrom": 1.9, "contact_atoms": 83, "contact_atoms_over_3.6_angstrom_from_the_semiconductors": 47, "structure_from_the_learned_potential": {"lattice_angstrom": [[-6.478, 0.0, 0.0], [-3.239, -10.451, 0.0], [-2.822, -0.149, 39.248]], "species": ["Ni", "Ni", "Ni", "V", "V", "V", "Ni", "Ni", "Ni", "Ni", "Ni", "Ni", "Ni", "Ni", "Ni", "Zn", "V", "V", "Ni", "Ni", "Ni", "V", "V", "Zn", "Zn", "O", "Zn", "O", "V", "O", "O", "O", "O", "O", "Zn", "O", "Zn", "Zn", "Zn", "Zn", "Zn", "O", "Zn", "O", "O", "Zn", "O", "O", "O", "O", "O", "Zn", "Zn", "Zn", "Zn", "O", "O", "O", "Zn", "Zn", "O", "Zn", "Zn", "Zn", "O", "Zn", "O", "Zn", "O", "Zn", "O", "Zn", "O", "Zn", "O", "Zn", "O", "Zn", "O", "Zn", "O", "Zn", "O", "Zn", "O", "Zn", "O", "Zn", "O", "Zn", "O", "Zn", "O", "Zn", "O", "Zn", "O", "Zn", "O", "Zn", "O", "Zn", "O", "Zn", "O", "Zn", "O", "Zn", "O", "Zn", "O", "Zn", "O", "Zn", "O", "Zn", "O", "Zn", "O", "Zn", "O", "Zn", "O", "Zn", "O", "Zn", "O", "Zn", "Zn", "Zn", "O", "Zn", "O", "O", "O", "Zn", "Zn", "Zn", "O", "Zn", "O", "O", "O", "O", "O", "O", "Zn", "Zn", "Zn", "Zn", "O", "Zn", "Zn", "Zn", "O", "Zn", "O", "O", "O", "O", "O", "Zn", "O", "Zn", "O", "Zn", "V", "Zn", "Ni", "Ni", "V", "V", "Ni", "Ni", "Ni", "Ni", "Ni", "Ni", "Ni", "Ni", "Ni", "Ni", "V", "V", "V", "Ni", "Ni", "Ni", "Ni", "Ni", "Ni", "Ni", "Ni", "Ni", "V", "V", "V", "Ni", "Ni", "Ni", "Ni", "Ni", "Ni", "Ni", "Ni", "Ni", "V", "V", "V", "Ni", "Ni", "Ni", "Ni", "Ni", "Ni", "Ni", "Ni", "Ni", "V", "V", "V", "Ni", "Ni", "Ni", "Ni", "Ni", "Ni"], "cartesian_positions_angstrom": [[-1.617, -1.918, -16.452], [-2.663, -5.44, -16.384], [-3.748, -8.863, -16.375], [-6.082, -8.215, -16.121], [-3.909, -1.257, -16.016], [-4.936, -4.707, -15.87], [-6.181, -0.547, -15.526], [-7.244, -4.04, -15.467], [-8.326, -7.588, -15.313], [-5.315, -10.298, -15.052], [-3.037, -3.461, -14.924], [-4.153, -6.885, -14.862], [-5.337, -2.676, -14.547], [-7.665, -9.769, -14.509], [-6.491, -6.092, -14.452], [-1.034, -1.842, -14.017], [-2.318, -5.574, -13.926], [-3.514, -9.218, -13.851], [-5.894, -8.23, -13.89], [-3.404, -1.496, -13.649], [-4.496, -4.782, -13.501], [-6.845, -4.133, -12.97], [-5.99, -10.088, -12.628], [-7.934, -7.809, -12.471], [-4.397, -7.055, -12.383], [-4.216, -9.942, -12.153], [-5.025, -2.298, -12.149], [-2.005, -4.728, -12.101], [-2.224, -2.878, -12.051], [-5.494, -4.41, -11.822], [-7.285, -9.591, -11.602], [-8.022, -7.271, -10.433], [-4.77, -7.179, -10.426], [-1.748, -2.086, -10.445], [-1.428, -0.043, -10.214], [-4.974, -1.954, -10.225], [-1.723, -5.378, -10.152], [-4.991, -5.257, -10.097], [-4.696, -0.021, -9.999], [-6.394, -7.904, -9.471], [-3.172, -7.855, -9.438], [-3.324, -4.616, -9.32], [-6.568, -2.684, -9.333], [-3.124, -9.836, -9.281], [-6.64, -4.628, -9.26], [-3.373, -2.658, -9.29], [-6.219, -9.884, -9.211], [-6.453, -7.26, -7.581], [-3.216, -7.237, -7.561], [-6.528, -2.0, -7.512], [-3.263, -2.013, -7.479], [-3.272, -5.269, -7.411], [-6.525, -5.296, -7.389], [-6.448, -0.019, -7.389], [-3.167, -0.029, -7.344], [-4.897, -4.61, -6.544], [-8.055, -9.836, -6.53], [-1.66, -4.621, -6.519], [-4.839, -7.841, -6.57], [-8.073, -7.852, -6.578], [-4.798, -9.816, -6.484], [-4.904, -2.631, -6.531], [-1.642, -2.649, -6.516], [-1.622, -5.244, -4.63], [-8.094, -7.222, -4.715], [-4.859, -5.23, -4.643], [-4.856, -7.208, -4.71], [-8.097, -10.448, -4.638], [-4.862, -1.98, -4.694], [-4.855, -10.457, -4.617], [-1.622, -1.984, -4.685], [-3.239, -7.831, -3.74], [-3.239, -9.811, -3.74], [-6.478, -7.831, -3.74], [-6.478, -9.811, -3.74], [-6.478, -2.605, -3.74], [-6.478, -4.585, -3.74], [-3.239, -2.605, -3.74], [-3.239, -4.585, -3.74], [-6.478, -5.218, -1.87], [-6.478, -7.198, -1.87], [-3.239, -5.218, -1.87], [-3.239, -7.198, -1.87], [-6.478, -10.444, -1.87], [-3.239, -1.973, -1.87], [-3.239, -10.444, -1.87], [-6.478, -1.973, -1.87], [-8.097, -7.831, -0.935], [-8.097, -9.811, -0.935], [-4.858, -7.831, -0.935], [-4.858, -9.811, -0.935], [-4.858, -2.605, -0.935], [-4.858, -4.585, -0.935], [-1.619, -2.605, -0.935], [-1.619, -4.585, -0.935], [-4.858, -5.218, 0.935], [-4.858, -7.198, 0.935], [-1.619, -5.218, 0.935], [-8.097, -7.198, 0.935], [-4.858, -10.444, 0.935], [-1.619, -1.973, 0.935], [-8.097, -10.444, 0.935], [-4.858, -1.973, 0.935], [-6.478, -7.831, 1.87], [-6.478, -9.811, 1.87], [-3.239, -7.831, 1.87], [-3.239, -9.811, 1.87], [-3.239, -2.605, 1.87], [-3.239, -4.585, 1.87], [-6.478, -2.605, 1.87], [-6.478, -4.585, 1.87], [-3.239, -5.218, 3.74], [-3.239, -7.198, 3.74], [-6.478, -5.218, 3.74], [-6.478, -7.198, 3.74], [-3.239, -10.444, 3.74], [-6.478, -1.973, 3.74], [-6.478, -10.444, 3.74], [-3.239, -1.973, 3.74], [-4.859, -7.826, 4.657], [-4.861, -9.806, 4.675], [-8.095, -7.844, 4.646], [-8.099, -9.824, 4.695], [-1.619, -2.621, 4.622], [-1.617, -4.598, 4.689], [-4.858, -2.617, 4.641], [-4.854, -4.6, 4.707], [-8.067, -5.243, 6.538], [-1.65, 0.006, 6.522], [-4.82, -5.228, 6.575], [-1.617, -1.973, 6.487], [-4.886, -0.002, 6.558], [-4.855, -1.987, 6.523], [-8.09, -7.219, 6.531], [-4.869, -7.208, 6.548], [-3.217, -2.642, 7.367], [-6.494, -2.629, 7.37], [-3.237, -7.852, 7.415], [-3.184, -4.617, 7.537], [-6.484, -7.866, 7.444], [-6.459, -4.606, 7.516], [-6.495, -9.842, 7.509], [-3.282, -9.83, 7.499], [-3.188, -2.027, 9.246], [-6.517, -1.984, 9.256], [-3.218, -7.19, 9.289], [-3.043, -5.226, 9.416], [-3.263, -0.05, 9.366], [-6.461, -5.252, 9.371], [-0.16, -0.003, 9.358], [-6.529, -7.224, 9.344], [-4.872, -2.758, 9.914], [-1.586, -2.716, 10.158], [-4.845, -7.754, 10.134], [-8.185, -9.87, 10.199], [-8.129, -7.89, 10.208], [-4.77, -4.703, 10.263], [-1.461, -4.637, 10.512], [-4.969, -9.721, 10.375], [-4.762, -2.05, 11.731], [-1.847, -1.886, 11.964], [-8.401, -10.367, 12.026], [-8.64, -7.635, 12.097], [-4.562, -5.176, 12.155], [-4.863, -7.28, 12.156], [-5.398, -9.428, 12.316], [-3.343, -2.567, 12.682], [-7.295, -4.878, 12.695], [-5.889, -1.849, 13.26], [-7.524, -8.56, 13.325], [-3.441, -7.643, 13.348], [-1.59, -1.081, 13.671], [-2.894, -4.523, 13.782], [-5.927, -6.883, 13.846], [-3.913, -0.381, 14.088], [-5.182, -3.946, 14.156], [-9.548, -9.968, 14.248], [-7.431, -3.159, 14.605], [-8.242, -6.556, 14.66], [-5.38, -9.317, 14.855], [-3.246, -2.468, 15.12], [-4.164, -5.913, 15.136], [-5.524, -1.763, 15.523], [-7.659, -8.752, 15.581], [-6.542, -5.202, 15.554], [-3.46, -8.066, 15.9], [-1.327, -1.059, 16.018], [-2.358, -4.562, 16.117], [-4.691, -3.891, 16.539], [-5.796, -7.349, 16.36], [-3.612, -0.417, 16.489], [-7.0, -3.192, 17.044], [-8.084, -6.704, 17.056], [-9.178, -10.182, 16.919], [-3.913, -6.055, 17.477], [-4.992, -9.458, 17.376], [-2.816, -2.547, 17.515], [-6.201, -5.351, 17.958], [-7.272, -8.838, 17.96], [-5.122, -1.853, 17.956], [-2.032, -4.679, 18.491], [-3.128, -8.168, 18.38], [-0.961, -1.16, 18.432], [-4.354, -3.998, 18.961], [-5.436, -7.476, 18.927], [-3.264, -0.499, 18.935], [-7.724, -6.798, 19.436], [-8.81, -10.286, 19.369], [-6.651, -3.321, 19.43], [-3.555, -6.134, 19.901], [-4.633, -9.599, 19.844], [-2.47, -2.642, 19.898], [-5.858, -5.461, 20.41], [-6.935, -8.918, 20.412], [-4.785, -1.967, 20.386], [-8.172, -4.776, 20.913], [-9.266, -8.25, 20.809], [-7.101, -1.288, 20.853], [-5.07, -7.581, 21.41], [-2.926, -0.602, 21.348], [-4.001, -4.097, 21.356], [-7.358, -6.893, 21.87], [-5.216, 0.062, 21.772], [-6.282, -3.442, 21.85], [-3.196, -6.214, 22.375], [-4.292, -9.71, 22.298], [-2.129, -2.744, 22.329]]}, "structure_relaxed_in_r2scan": {"lattice_angstrom": [[-6.478, 0.0, 0.0], [-3.239, -10.451, 0.0], [-2.834, -0.164, 39.254]], "species": ["Ni", "Ni", "Ni", "V", "V", "V", "Ni", "Ni", "Ni", "Ni", "Ni", "Ni", "Ni", "Ni", "Ni", "Zn", "V", "V", "Ni", "Ni", "Ni", "V", "V", "Zn", "Zn", "O", "Zn", "O", "V", "O", "O", "O", "O", "O", "Zn", "O", "Zn", "Zn", "Zn", "Zn", "Zn", "O", "Zn", "O", "O", "Zn", "O", "O", "O", "O", "O", "Zn", "Zn", "Zn", "Zn", "O", "O", "O", "Zn", "Zn", "O", "Zn", "Zn", "Zn", "O", "Zn", "O", "Zn", "O", "Zn", "O", "Zn", "O", "Zn", "O", "Zn", "O", "Zn", "O", "Zn", "O", "Zn", "O", "Zn", "O", "Zn", "O", "Zn", "O", "Zn", "O", "Zn", "O", "Zn", "O", "Zn", "O", "Zn", "O", "Zn", "O", "Zn", "O", "Zn", "O", "Zn", "O", "Zn", "O", "Zn", "O", "Zn", "O", "Zn", "O", "Zn", "O", "Zn", "O", "Zn", "O", "Zn", "O", "Zn", "O", "Zn", "O", "Zn", "Zn", "Zn", "O", "Zn", "O", "O", "O", "Zn", "Zn", "Zn", "O", "Zn", "O", "O", "O", "O", "O", "O", "Zn", "Zn", "Zn", "Zn", "O", "Zn", "Zn", "Zn", "O", "Zn", "O", "O", "O", "O", "O", "Zn", "O", "Zn", "O", "Zn", "V", "Zn", "Ni", "Ni", "V", "V", "Ni", "Ni", "Ni", "Ni", "Ni", "Ni", "Ni", "Ni", "Ni", "Ni", "V", "V", "V", "Ni", "Ni", "Ni", "Ni", "Ni", "Ni", "Ni", "Ni", "Ni", "V", "V", "V", "Ni", "Ni", "Ni", "Ni", "Ni", "Ni", "Ni", "Ni", "Ni", "V", "V", "V", "Ni", "Ni", "Ni", "Ni", "Ni", "Ni", "Ni", "Ni", "Ni", "V", "V", "V", "Ni", "Ni", "Ni", "Ni", "Ni", "Ni"], "cartesian_positions_angstrom": [[-1.58, -1.91, -16.466], [-2.632, -5.43, -16.381], [-3.706, -8.845, -16.343], [-6.026, -8.214, -16.129], [-3.875, -1.26, -16.012], [-4.892, -4.682, -15.865], [-6.161, -0.531, -15.535], [-7.189, -4.008, -15.494], [-8.286, -7.549, -15.327], [-5.308, -10.277, -15.059], [-2.998, -3.446, -14.896], [-4.152, -6.872, -14.847], [-5.315, -2.642, -14.554], [-7.667, -9.74, -14.544], [-6.478, -6.062, -14.453], [-1.032, -1.823, -14.04], [-2.307, -5.545, -13.891], [-3.532, -9.238, -13.833], [-5.932, -8.191, -13.88], [-3.39, -1.444, -13.634], [-4.502, -4.736, -13.485], [-6.916, -4.101, -12.972], [-6.05, -10.011, -12.629], [-8.025, -7.804, -12.492], [-4.319, -7.05, -12.41], [-4.277, -9.96, -12.139], [-5.048, -2.242, -12.179], [-2.004, -4.786, -12.046], [-2.278, -2.918, -12.102], [-5.54, -4.352, -11.826], [-7.399, -9.558, -11.626], [-8.025, -7.261, -10.377], [-4.767, -7.163, -10.448], [-1.745, -2.117, -10.455], [-1.413, -0.094, -10.246], [-4.982, -1.94, -10.229], [-1.717, -5.374, -10.139], [-4.994, -5.235, -10.158], [-4.708, -0.008, -10.028], [-6.386, -7.909, -9.503], [-3.187, -7.853, -9.455], [-3.338, -4.598, -9.322], [-6.576, -2.678, -9.354], [-3.141, -9.834, -9.278], [-6.627, -4.622, -9.246], [-3.362, -2.632, -9.313], [-6.21, -9.892, -9.241], [-6.444, -7.266, -7.573], [-3.219, -7.233, -7.55], [-6.528, -1.999, -7.502], [-3.262, -2.007, -7.476], [-3.276, -5.261, -7.442], [-6.519, -5.3, -7.405], [-6.451, -0.018, -7.409], [-3.162, -0.02, -7.383], [-4.894, -4.608, -6.534], [-8.052, -9.835, -6.534], [-1.662, -4.624, -6.518], [-4.836, -7.844, -6.575], [-8.072, -7.85, -6.594], [-4.799, -9.818, -6.481], [-4.902, -2.629, -6.544], [-1.642, -2.651, -6.528], [-1.622, -5.244, -4.645], [-8.094, -7.223, -4.708], [-4.858, -5.23, -4.656], [-4.856, -7.208, -4.697], [-8.096, -10.445, -4.657], [-4.862, -1.979, -4.686], [-4.856, -10.458, -4.631], [-1.622, -1.986, -4.677], [-3.239, -7.831, -3.74], [-3.239, -9.811, -3.74], [-6.478, -7.831, -3.74], [-6.478, -9.811, -3.74], [-6.478, -2.605, -3.74], [-6.478, -4.585, -3.74], [-3.239, -2.605, -3.74], [-3.239, -4.585, -3.74], [-6.478, -5.218, -1.87], [-6.478, -7.198, -1.87], [-3.239, -5.218, -1.87], [-3.239, -7.198, -1.87], [-6.478, -10.444, -1.87], [-3.239, -1.973, -1.87], [-3.239, -10.444, -1.87], [-6.478, -1.973, -1.87], [-8.097, -7.831, -0.935], [-8.097, -9.811, -0.935], [-4.858, -7.831, -0.935], [-4.858, -9.811, -0.935], [-4.858, -2.605, -0.935], [-4.858, -4.585, -0.935], [-1.619, -2.605, -0.935], [-1.619, -4.585, -0.935], [-4.858, -5.218, 0.935], [-4.858, -7.198, 0.935], [-1.619, -5.218, 0.935], [-8.097, -7.198, 0.935], [-4.858, -10.444, 0.935], [-1.619, -1.973, 0.935], [-8.097, -10.444, 0.935], [-4.858, -1.973, 0.935], [-6.478, -7.831, 1.87], [-6.478, -9.811, 1.87], [-3.239, -7.831, 1.87], [-3.239, -9.811, 1.87], [-3.239, -2.605, 1.87], [-3.239, -4.585, 1.87], [-6.478, -2.605, 1.87], [-6.478, -4.585, 1.87], [-3.239, -5.218, 3.74], [-3.239, -7.198, 3.74], [-6.478, -5.218, 3.74], [-6.478, -7.198, 3.74], [-3.239, -10.444, 3.74], [-6.478, -1.973, 3.74], [-6.478, -10.444, 3.74], [-3.239, -1.973, 3.74], [-4.86, -7.828, 4.669], [-4.861, -9.808, 4.665], [-8.095, -7.845, 4.659], [-8.1, -9.825, 4.686], [-1.619, -2.623, 4.636], [-1.617, -4.599, 4.678], [-4.859, -2.618, 4.654], [-4.855, -4.6, 4.691], [-8.076, -5.243, 6.547], [-1.657, 0.004, 6.531], [-4.832, -5.233, 6.575], [-1.62, -1.973, 6.484], [-4.894, -0.004, 6.568], [-4.863, -1.985, 6.516], [-8.1, -7.219, 6.525], [-4.883, -7.213, 6.542], [-3.224, -2.638, 7.385], [-6.498, -2.627, 7.396], [-3.247, -7.854, 7.431], [-3.202, -4.613, 7.505], [-6.497, -7.863, 7.47], [-6.462, -4.605, 7.497], [-6.504, -9.838, 7.493], [-3.29, -9.831, 7.49], [-3.204, -2.014, 9.24], [-6.505, -1.974, 9.259], [-3.239, -7.187, 9.276], [-3.071, -5.222, 9.415], [-3.28, -0.042, 9.377], [-6.479, -5.248, 9.383], [-0.176, 0.006, 9.38], [-6.548, -7.222, 9.347], [-4.873, -2.761, 9.964], [-1.589, -2.694, 10.175], [-4.858, -7.746, 10.162], [-8.203, -9.855, 10.194], [-8.148, -7.865, 10.246], [-4.789, -4.714, 10.266], [-1.506, -4.608, 10.424], [-4.991, -9.709, 10.359], [-4.708, -2.03, 11.753], [-1.826, -1.777, 11.91], [-8.367, -10.373, 12.033], [-8.718, -7.566, 12.083], [-4.596, -5.172, 12.188], [-4.869, -7.332, 12.158], [-5.472, -9.446, 12.336], [-3.268, -2.548, 12.693], [-7.228, -4.894, 12.874], [-5.82, -1.827, 13.317], [-7.589, -8.52, 13.296], [-3.486, -7.697, 13.368], [-1.549, -1.098, 13.651], [-2.896, -4.498, 13.793], [-5.917, -6.924, 13.899], [-3.886, -0.314, 14.098], [-5.185, -3.944, 14.165], [-9.521, -9.933, 14.24], [-7.426, -3.13, 14.633], [-8.268, -6.559, 14.653], [-5.343, -9.316, 14.882], [-3.279, -2.456, 15.122], [-4.163, -5.914, 15.154], [-5.53, -1.757, 15.564], [-7.647, -8.733, 15.571], [-6.531, -5.21, 15.583], [-3.443, -8.055, 15.913], [-1.33, -1.044, 16.03], [-2.363, -4.546, 16.125], [-4.672, -3.89, 16.55], [-5.774, -7.36, 16.404], [-3.598, -0.403, 16.496], [-6.992, -3.188, 17.066], [-8.082, -6.698, 17.066], [-9.164, -10.172, 16.919], [-3.904, -6.038, 17.503], [-4.984, -9.468, 17.402], [-2.808, -2.526, 17.524], [-6.191, -5.345, 17.964], [-7.266, -8.829, 17.957], [-5.108, -1.838, 17.965], [-2.018, -4.668, 18.495], [-3.119, -8.162, 18.399], [-0.945, -1.156, 18.444], [-4.344, -3.992, 18.973], [-5.426, -7.471, 18.947], [-3.253, -0.492, 18.947], [-7.715, -6.798, 19.446], [-8.793, -10.272, 19.372], [-6.633, -3.318, 19.449], [-3.538, -6.129, 19.913], [-4.611, -9.596, 19.842], [-2.452, -2.636, 19.9], [-5.846, -5.461, 20.416], [-6.908, -8.916, 20.43], [-4.767, -1.961, 20.39], [-8.155, -4.778, 20.93], [-9.245, -8.248, 20.828], [-7.083, -1.288, 20.868], [-5.044, -7.569, 21.417], [-2.904, -0.604, 21.346], [-3.984, -4.101, 21.355], [-7.339, -6.892, 21.884], [-5.195, 0.062, 21.773], [-6.262, -3.447, 21.867], [-3.183, -6.219, 22.38], [-4.278, -9.702, 22.287], [-2.115, -2.744, 22.327]]}}], "notes_on_the_results": {"notes": ["at electron barriers under 0.37 eV the Fermi level is inside r²SCAN's own conduction band, whose electrons may hold the barrier up", "in 2 of its 4 cells the two crystals have mixed, so the interface isn't abrupt: the barrier there is that of the mixed layer found, and not of the contact's own crystal and face, and the interface energy includes the heat of that reaction, as far as this thin cell and short search let it go", "the search could add or remove atoms at the chemical potentials given, as if from a reservoir, and the interface energy includes what that gained; had the two crystals been their only source, with pure elements left over, the same cells would give 1.68 J/m², or less if those elements reacted in turn"]}, "run_times": ["structure search with the learned potential PET-MAD, 7 runs (181 to 228 atoms): 867 to 1,545 s each on 16 vCPUs (AMD EPYC, Intel Xeon).", "r²SCAN relaxation in our DFT code, 4 runs (220 to 228 atoms): 1,077 to 2,132 s each on 16 vCPUs (Intel Xeon).", "r²SCAN single point in our DFT code (220 atoms): 1,024 s on 60 vCPUs (Intel Xeon).", "r²SCAN single point in our DFT code, 3 runs (226 to 228 atoms): 267 to 559 s each on 60 vCPUs (Intel Xeon)."]}